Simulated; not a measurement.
{"formula": "Cs5PtBi2", "space_group": "R-3m", "property": "relaxed structure and formation energy", "method": {"name": "r²SCAN+rVV10", "program": "dft"}, "notes": ["A learned potential took the relaxation's first steps, and DFT finished it. No distortion of lower symmetry was looked for, except any that an order of spins or orbitals brings, so the crystal may be unstable against one.", "The values with spin–orbit coupling rest on a further run, with no atom moved and the spins started along c. All the others leave it out.", "The hull is built from a list of measured and predicted phases of these elements, in the same method. Most of those were relaxed by a learned potential and then loosely by DFT, which in a few left the potential's cell as it was.", "In our tests the cohesive energies of 22 transition metals missed by 0.4 eV per atom on average, and a compound carries its elements' errors in proportion.", "Without spin–orbit coupling, which lowers free atoms of Tl, Pb, Bi and Po, the cohesive energy is too high.", "The states at the Fermi level are averaged over about 0.1 eV.", "A label such as Cs1 counts that element's sites, in the structure's order.", "The formation energy is relative to bcc Cs, fcc Pt and rhombohedral Bi.", "Our list of phases has no other structure of this formula, so none was compared.", "Its two gaps alone don't show whether spin–orbit coupling has inverted the bands.", "r²SCAN+rVV10 can give a metal moments that are too large, or that the real one lacks, and can choose the wrong order."], "caution": "Some of these results are doubtful; see the notes after them.", "values": {"formation_energy_eV_per_atom": -0.459, "energy_above_hull_meV_per_atom": 34, "cohesive_energy_eV_per_atom": 2.35, "band_gap_eV": 0.0, "states_at_fermi_level_per_eV_per_atom": 0.49, "unenhanced_sommerfeld_coefficient_mJ_per_K2_per_mol_of_atoms": 1.15, "density_g_per_cm3": 5.96, "volume_Å3_per_atom": 44.48, "magnetic_order": "antiferromagnetic", "kind_of_order_is_decided_in_this_method": false, "net_moment_μB_per_formula_unit": 0.0, "formation_energy_with_spin_orbit_eV_per_atom": -0.458, "band_gap_with_spin_orbit_eV": 0.16, "dimensions_of_bonding": 3, "is_polar": false, "nearest_neighbours_Å": {"Pt–Bi": 2.66, "Cs–Pt": 3.76, "Cs–Bi": 3.78, "Cs–Cs": 3.94}, "neighbours": {"Cs1": "8 Cs (6 at 4.02 and 2 at 4.33 Å) and 6 Bi at 4.38 Å", "Cs2": "3 Pt at 3.76 Å, 8 Cs at 3.94 to 4.61 Å and 3 Bi at 4.19 Å [3 more Bi at 4.98 Å]", "Cs3": "4 Bi (3 at 3.78 and 1 at 3.93 Å) and 7 Cs (3 at 4.02, 1 at 4.11 and 3 at 4.61 Å)", "Pt": "2 Bi at 2.66 Å (180° apart) and 6 Cs at 3.76 Å", "Bi": "1 Pt at 2.66 Å and 10 Cs at 3.78 to 4.38 Å [3 more Cs at 4.98 Å]"}, "lowest_mixture_of_other_formulas": [{"formula": "Cs2Bi", "space_group": "Pnma", "share_of_atoms": 0.536, "formation_energy_eV_per_atom": -0.561, "structure_is_by_analogy": true}, {"formula": "Cs3Bi", "space_group": "Fm-3m", "share_of_atoms": 0.286, "formation_energy_eV_per_atom": -0.538, "structure_is_from": "the Materials Project"}, {"formula": "Cs3Pt7", "space_group": "P6/m", "share_of_atoms": 0.179, "formation_energy_eV_per_atom": -0.216, "structure_is_from": "our own calculations"}], "energy_above_that_mixture_meV_per_atom": 34}, "structure": {"cell": {"a": 6.403, "c": 30.063}, "sites": [["Cs", "3a", 0, 0, 0], ["Cs", "6c", 0, 0, 0.1441], ["Cs", "6c", 0, 0, 0.2807], ["Pt", "3b", 0, 0, 0.5], ["Bi", "6c", 0, 0, 0.4115]], "relaxed_in": "r²SCAN+rVV10", "before_relaxation": {"source": "a calculated one from the Alexandria database", "space_group": "R-3m", "cell": {"a": 6.559, "c": 30.933}, "sites": [["Cs", "3a", 0, 0, 0], ["Cs", "6c", 0, 0, 0.1421], ["Cs", "6c", 0, 0, 0.2808], ["Pt", "3b", 0, 0, 0.5], ["Bi", "6c", 0, 0, 0.4128]]}}, "notes_on_the_results": {"notes": ["The magnetic order is undecided, since the lowest states are too close to rank with confidence."], "on_the_method": {"known_error": "On compounds with a large volume per atom in our tests, it missed measured formation enthalpies by 0.06 eV per atom and volumes by 1.7% on average. Its competing phases and elements may have used any of our builds. Put on one zero, their energies agreed within 0.13 meV per atom in nine of ten, but about one magnetic run in fifty ended in another state."}}, "run_times": {"relaxation_and_ground_state": ["The learned potential PET-MAD, first guess at the structure, which DFT may not use (8 atoms): 13 s on 4 vCPUs (AMD EPYC).", "r²SCAN+rVV10 single point, 4 runs (8 atoms): from 8 s (108 k-points, light settings) to 13 s (128 k-points, spin-polarised, light settings) on 4 vCPUs (Intel Xeon), summing to 43 s.", "r²SCAN+rVV10 single point, 7 runs (spin-polarised, light settings): from 7 s (8 atoms, 196 k-points) to 65 s (32 atoms, 64 k-points) on 16 vCPUs (Intel Xeon), summing to 2.6 min.", "r²SCAN+rVV10 relaxation, 3 runs (spin-polarised): from 17 s (8 atoms, 108 k-points, 6 steps) to 25 s (16 atoms, 128 k-points, 2 steps) on 16 vCPUs (Intel Xeon), summing to 60 s.", "r²SCAN+rVV10 single point with band energies (16 atoms, 128 k-points, bands at 48 k-points, spin-polarised): 51 s on 16 vCPUs (Intel Xeon).", "r²SCAN+rVV10 single point with density of states (16 atoms, 49 k-points, 392-point k-mesh for the density of states, spin-polarised): 61 s on 16 vCPUs (Intel Xeon).", "r²SCAN+rVV10+SOC single point with density of states (16 atoms, 49 k-points, 392-point k-mesh for the density of states): 15 min on 16 vCPUs (Intel Xeon).", "r²SCAN+rVV10+SOC single point with band energies, 2 runs (16 atoms, 49 k-points): 50 s (bands at 10 k-points) and 79 s (with a search for the band edges over many further k-points) on 16 vCPUs (Intel Xeon).", "Together these used 6.0 vCPU-hours."]}}